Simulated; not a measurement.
{"formula": "ZnGeO3", "space_group": "Amm2", "property": "second-order optical susceptibility", "method": {"name": "r²SCAN perturbation theory to third order, for the electrons at low frequency with the ions held", "program": "Our DFT code, with our own scripts for the figures over directions", "known_error": "In our tests on 17 crystals with gaps over 1.5 eV in r²SCAN, a main entry was typically 15% from the one measured with infrared light and at worst 3 times it, in NaNO₂, and small entries were far rougher."}, "notes": ["The response has local fields but no excitons, and keeps r²SCAN's own gap, which is about 2.0 eV on its k-mesh, though a mesh can miss the band edges.", "d is half of χ⁽²⁾, in Voigt's notation with x, y and z along a, b and c. Symmetry, and Kleinman's at low frequency, gives the entries that aren't listed, and all change sign in the inverted crystal.", "A powder's d is Kurtz and Perry's root mean square over orientations, which ignores phase matching. The largest d is a size, without its sign.", "Miller's ratio is the powder's d over the cube of the mean linear susceptibility.", "r²SCAN can make the gap of an oxide of Zn far too narrow and the electrons' response too large, as in our tests it made ZnO's d₃₃ three times what Zu et al. (arXiv:2304.14532) measured.", "The remaining notes are on the crystal's structure and ground state.", "The gap of an oxide of Zn, Cd, In or tetravalent Sn in r²SCAN is often half the real one."], "values": {"powder_d_pm_per_V": 1.72, "largest_d_with_pump_and_harmonic_polarised_alike_pm_per_V": 2.37, "light_polarised_for_that_d": "at θ = 59° from z and φ = 90° from x", "d_pm_per_V": {"d32": 2.31, "d33": -1.8, "d31": 1.17}, "refractive_indices_for_light_polarised": {"along a": 1.82, "along b": 1.8, "along c": 1.663}, "miller_ratio_pm_per_V": 0.184}, "structure": {"cell": {"a": 3.005, "b": 5.567, "c": 8.483}, "sites": [["Zn", "2a", 0, 0, 0], ["Ge", "2b", 0.5, 0, 0.3674], ["O", "2a", 0, 0, 0.2485], ["O", "4e", 0.5, 0.2358, 0.9731]], "relaxed_in": "r²SCAN", "starting_structure": "a calculated one from the Alexandria database"}, "ground_state": {"method": "r²SCAN", "program": "our DFT code", "energy_above_hull_meV_per_atom": 87, "magnetic_order": "none"}, "repeats": [{"of": "the static χ⁽²⁾", "report": ["Static χ⁽²⁾: ABINIT reaches it only in the LDA, so both programs were run in that, on the same structure. ABINIT, with norm-conserving potentials, gives a powder's d of 2.96 pm/V, and our DFT code 3.29. With their difference added, in proportion, to the tensor in r²SCAN, the powder's d is 1.57 pm/V, and the largest with pump and harmonic polarised alike 2.25.", "The repeat adds ABINIT's difference from our DFT code, which is known only in the LDA. So it tests neither our DFT code's nonlinear response in any other functional, nor our own scripts, which work out the figures for both codes."], "run_times": {"this_calculation": ["Our DFT code, LDA DFPT Raman tensors and χ⁽²⁾ with their ground state (5 atoms, 200 k-points, 896-point k-mesh for the density and further k-points of its own for the field's response): 39 s on 16 vCPUs (AMD EPYC)."]}}], "notes_on_the_results": {"notes": ["The remaining notes are on the crystal's structure and ground state.", "Another structure of this formula, one from the Materials Project in space group R-3, lies 71 meV per atom below the crystal."]}, "run_times": {"this_property": ["Our DFT code, r²SCAN DFPT Raman tensors and χ⁽²⁾ with their ground state (5 atoms, 200 k-points, 588-point k-mesh for the density and further k-points of its own for the field's response): 36 s on 16 vCPUs (AMD EPYC)."]}}